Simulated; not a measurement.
{"fragment": "Cu(acac)2", "formula": "CuC10H14O4", "covered_by": "CH3*, 10 in the cell, or 5.5 a nm²", "abbreviations": {"acac": "acetylacetonate, C5H7O2"}, "face": "θ-CuAl₂(001)", "about": "Part of a network of reactions for the thermal atomic layer deposition of CuAl2 on itself. The slab was cut from the crystal at rev-vdW-DF2's lattice (a = 6.044, c = 4.870 Å), and is 7.1 Å thick, with its lowest 55% of atoms held and Al outermost. In rev-vdW-DF2 it had the lowest surface energy of 29 endings of 9 low-index faces that aren't polar, each in its smallest cell, at chemical potentials midway between those of the film's equilibria with its two neighbouring solids. In rev-vdW-DF2's tests of this slab with Cl, CO and an adatom, a finer k-mesh than the energies' moved an energy of adsorption by up to 0.07 eV (5.8%), a wider cell (where the site was the same) by 0.02 eV (1.8%), and more held layers by 0.10 eV (8.0%), where the percentages are of those energies' mean size. The film is taken to be this form of the crystal, though it may grow in another, or be amorphous.", "method": "Plane-wave PAW DFT in our DFT code. rev-vdW-DF2 made the structures and vibrations, from starts that learned potentials proposed, and r²SCAN+rVV10, optB88-vdW and RPBE are single points on those structures. optB88-vdW is close kin to rev-vdW-DF2, so their agreement shows little. RPBE has no dispersion, so it binds large fragments too weakly, to the slab and to each other. A star marks what is adsorbed. Energies are electronic, with no zero-point energy unless they say so. PET-MAD ran with D3 dispersion. The slab is Al80Cu30, with its lowest 60 atoms held, in a cell of 1.83 nm² by 25 Å, with a dipole correction. Its k-mesh is 2×2 shifted for structures and 3×3 for energies, which are extrapolated from a Gaussian smearing of 0.2 eV. Each energy had a search for lower electronic states. rev-vdW-DF2's also tested for a magnet, and the other methods have spin only where it found one. In a bond or a structure the slab's atoms are marked (s) and the layer's (l), and z is from the slab's highest atom under the layer alone. Atoms count as bonded within 1.22 times the sum of their covalent radii plus 0.1 Å, and hollows of different stacking aren't told apart. Wavenumbers are with the slab held still, so by the reduced mass the stretch of a bond to one of its atoms is too low, by up to about half where that atom is much the lighter. The layer is held still too, so the stretch of a heavy atom's bond to one of its light atoms can be several times too low. The layer's copies are spectators, and whatever the equation names is added to them. Every structure has that same count, which stay whole on the slab but are arranged anew, and its energy is taken against the layer alone, as its own search arranged it, which needn't be the lowest way. What is added can squeeze the spectators into the rest of a small cell, which can cost more than on a wide face at this coverage. Only a metal atom that is added, bare or in a complex, may bond to spectators, and not if one of its ligands is their like. Any other bond to one counts as another species, and so as another step. Whether such a layer would form, or last at a process's temperature, isn't tested here.", "the_layer_alone_in_rev-vdW-DF2": {"copies_by_their_bonds": {"C to 1 Al": 10}, "it_rebuilds_the_face": "It moves atoms of the slab by up to about 0.9 Å."}, "known_errors": ["Against 9 binding energies of H, O and small molecules on Ru, Rh and Ir, derived from measurements, the mean absolute error was 0.33 eV (29% of the mean size) in rev-vdW-DF2, 0.49 (43%) in r²SCAN+rVV10, 0.33 (29%) in optB88-vdW and 0.29 (25%) in RPBE. In rev-vdW-DF2, all of them were too strong. RPBE's error is mostly that of NH₃ and two alkanes, which it binds too weakly or not at all. In rev-vdW-DF2, 7 differences between them of over 0.2 eV (0.61 on average) were 25% off, and 100% had the right sign. So rev-vdW-DF2 missed our pass mark (0.2 eV and 25%, with differences under 50% off and 85% right in sign). Trends between faces are barely tested. No measured case had a halogen, a precursor or a large ligand, or was on Mo or a compound.", "In all 26 whole reactions that were checked against tabulated enthalpies (of metal halides, carbonyls and RuO₄), all four methods put the way from the gaseous precursor to the film too far uphill, by a mean 1.6 to 1.9 eV a molecule (47% to 57% of the mean size). Their spread doesn't show this error, and how it's shared among the steps is unknown.", "That check is of clean faces. Among spectators only two values were checked, water's binding among O on Ru and CO's barrier to burning among O on Rh (with 0.44 of a layer, against the measured 0.5), and the mean absolute error was 0.18 eV (20% of the mean size) in rev-vdW-DF2, 0.33 (37%) in r²SCAN+rVV10, 0.18 (21%) in optB88-vdW and 0.27 (30%) in RPBE. These are too few for a pass.", "A lower arrangement may exist. A fragment that is no step's reactant has seldom had such a start.", "Of 161 random states and tops on covered faces, a search twice as long from another seed found one lower by over 0.1 eV for 29 (18%), by 1.12 eV at most, and only a higher one for 25. It found one for 1 of the 2 that had none.", "In 14 random cases with no spin in the narrower cells, VASP's r²SCAN+rVV10 gave the saddles' heights over their two ends within 0.008 eV of this program's on average (1.0% of their mean size), and 0.04 eV at worst."], "search": "The learned potential PET-MAD relaxed 56 starts, and then 48 changes to the lowest. The starts brought the free molecule down onto the layer or into a hole in it, or took its poses from the clean face, so a lower form may lie behind a barrier. One more had DFT's state on the clean face, held while the spectators settled. Some were set aside, as it broke up (5 starts). Another learned potential relaxed the lowest again. DFT relaxed 6 of the proposed structures.", "reaction": "Cu(acac)2(g) → Cu(acac)2*", "its_energy_eV": {"covered": {"rev-vdW-DF2": -3.42, "r²SCAN+rVV10": -3.71, "optB88-vdW": -3.71, "RPBE": 0.24, "range": "3.95 eV, 143% of their mean size (0.29 eV without RPBE)", "signs": "differ, but only by RPBE's"}, "clean": {"rev-vdW-DF2": -4.62, "r²SCAN+rVV10": -4.73, "optB88-vdW": -4.96, "RPBE": -2.21}}, "rise_from_the_clean_face_eV": {"rev-vdW-DF2": 1.2, "r²SCAN+rVV10": 1.02, "optB88-vdW": 1.24, "RPBE": 2.45, "range": "1.43 eV, 97% of their mean size (0.22 eV without RPBE)", "signs": "agree"}, "in_rev-vdW-DF2": {"bonded": "Cu to 3 Al and 1 Cu; C to 2 Al; O to 2 Al; C to 1 Al; O to 1 Al (×2)", "bonded_on_the_clean_face": "Cu to 4 Al and 1 Cu; O to 1 Al (×3); C to 1 Al; O to 2 Al", "bonds_to_the_slab_Å": {"Cu1–Cu(s)": [2.39], "Cu1–Al(s)": [2.46, 2.52, 2.6], "C6–Al(s)": [2.12, 2.44], "O7–Al(s)": [1.79, 1.97], "C8–Al(s)": [2.11], "O21–Al(s)": [1.81], "O29–Al(s)": [1.88]}, "own_bonds_Å": {"C2–C6": 1.52, "C6–O7": 1.5, "C6–C8": 1.54, "C8–C10": 1.45, "C10–C11": 1.5, "Cu1–O15": 1.96, "C10–O15": 1.27, "C16–C20": 1.5, "C20–O21": 1.29, "C20–C22": 1.4, "C22–C24": 1.4, "C24–C25": 1.5, "C24–O29": 1.31}, "bader_charge_e": "not given, as its basins were doubtful", "work_function_eV": {"the_layer_alone": 4.52, "with_it": 3.71}, "to_the_nearest_spectators_Å": ["H4–H(l) 1.99", "H9–H(l) 2.09", "H3–H(l) 2.29"], "structure_Å": "Cu1 0.00 0.00 0.91; C2 -3.47 -2.35 2.50; H3 -3.53 -3.16 3.24; H4 -4.47 -2.19 2.08; H5 -3.16 -1.42 3.01; C6 -2.48 -2.72 1.41; O7 -2.32 -1.52 0.52; C8 -1.03 -2.93 1.89; H9 -0.86 -3.96 2.19; C10 -0.56 -1.99 2.89; C11 -0.29 -2.47 4.29; H12 -1.26 -2.53 4.82; H13 0.36 -1.77 4.84; H14 0.13 -3.48 4.29; O15 -0.37 -0.75 2.67; C16 3.47 -2.36 3.53; H17 4.25 -2.03 4.22; H18 3.86 -3.15 2.88; H19 2.66 -2.80 4.14; C20 2.93 -1.21 2.73; O21 2.64 -1.42 1.50; C22 2.71 0.01 3.40; H23 3.01 0.01 4.44; C24 2.05 1.16 2.97; C25 1.72 2.20 4.00; H26 0.65 2.13 4.24; H27 1.89 3.21 3.61; H28 2.30 2.05 4.92; O29 1.62 1.38 1.76; Cu(s) 0.49 -0.25 -1.42; Al(s) -1.19 1.46 -0.67; Al(s) 1.79 1.60 -0.10; Al(s) -0.58 -2.26 -0.06; Al(s) -3.08 -4.10 -0.09; Al(s) -3.54 -1.06 -0.70; Al(s) 2.29 -1.71 -0.26; H(l) -6.32 -1.57 2.48; H(l) -2.30 -5.47 2.24; H(l) -5.38 -4.27 2.45"}, "doubts": ["Some of these results are doubtful; see the notes after them."], "notes_on_the_results": {"doubts": ["Cu(acac)2* is 0.10 eV higher in rev-vdW-DF2 in the lowest pose found with no bond past the usual limit.", "In rev-vdW-DF2 1 of 6 starts of Cu(acac)2* didn't stay as they were. The lowest of those became Cu(acac)* + acac*, 0.20 eV below the given state, which may be short-lived.", "Cu(acac)2* on the clean face moves an atom of the slab by 0.89 Å, so it doesn't simply lie on the face as that was cut.", "On PET-MAD 29 of 64 starts of Cu(acac)2* on the clean face broke up, so it may split as it lands. Its state is only the lowest that stayed whole."]}, "run_times": ["a search for a fragment's layers with the learned potential PET-MAD (210 atoms): 7,570 s on 16 vCPUs (AMD EPYC).", "anneals by molecular dynamics, and relaxations with a learned potential, and not DFT (150 atoms): 163 s on one shared H100.", "relaxations with a learned potential, and not DFT, 2 runs (150 to 179 atoms): 1 to 2 s each on one shared H100.", "rev-vdW-DF2 relaxation of a slab in our DFT code, 11 runs (150 to 179 atoms): 147 to 1,154 s each on 16 vCPUs (AMD EPYC, Intel Xeon).", "rev-vdW-DF2 single point on a slab in our DFT code, with a search for lower electronic states, 6 runs (150 to 179 atoms): 43 to 381 s each on 16 vCPUs (AMD EPYC, Intel Xeon).", "a search for a fragment's poses with the learned potential PET-MAD (139 atoms): 1,261 s on 16 vCPUs (AMD EPYC).", "a search for a fragment's poses among spectators with the learned potential PET-MAD (179 atoms): 2,912 s on 16 vCPUs (Intel Xeon).", "a search for spectators' places around a held fragment with the learned potential PET-MAD (179 atoms): 810 s on 16 vCPUs (Intel Xeon).", "r²SCAN+rVV10 single point on a slab in our DFT code, with a search for lower electronic states, 3 runs (150 to 179 atoms): 311 to 486 s each on 16 vCPUs (Intel Xeon).", "optB88-vdW single point on a slab in our DFT code, with a search for lower electronic states, 3 runs (150 to 179 atoms): 79 to 93 s each on 16 vCPUs (AMD EPYC).", "RPBE single point on a slab in our DFT code, with a search for lower electronic states, 3 runs (150 to 179 atoms): 63 to 232 s each on 16 vCPUs (AMD EPYC, Intel Xeon).", "rev-vdW-DF2 force constants of an adsorbate by finite differences in our DFT code, 5 runs (179 atoms): 1,010 to 1,828 s each on 16 vCPUs (AMD EPYC, Intel Xeon).", "rev-vdW-DF2 relaxation with a molecule's height held in our DFT code, with the learned potential PET-MAD choosing the steps, 2 runs (179 atoms): 911 to 1,168 s each on 16 vCPUs (AMD EPYC).", "rev-vdW-DF2 single point on a slab in our DFT code, with a search for lower electronic states (179 atoms): 324 s on 32 vCPUs (Intel Xeon).", "r²SCAN+rVV10 single point on a slab in our DFT code, with a search for lower electronic states (179 atoms): 292 s on 32 vCPUs (Intel Xeon).", "optB88-vdW single point on a slab in our DFT code, with a search for lower electronic states (179 atoms): 371 s on 32 vCPUs (Intel Xeon).", "RPBE single point on a slab in our DFT code, with a search for lower electronic states (179 atoms): 571 s on 32 vCPUs (Intel Xeon)."]}